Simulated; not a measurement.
{"formula": "DyAgPb", "space_group": "P6_3mc", "property": "vacancy", "of": {"defect": "Pb vacancy", "ends_as": "Ag on Pb's site beside a vacancy of Ag", "charge": 0}, "method": {"name": "r²SCAN supercell, relaxed in a fixed cell", "program": "our DFT code", "known_error": "In 25 pure metals the vacancy's energy was 0.3 eV from the measured one on average and up to 1.1 eV off; no alloy or metallic compound was checked, and of magnetic compounds only two oxides, whose O vacancies were 0.3 and 0.9 eV too high."}, "notes": ["It is in a supercell of 48 atoms that repeats every 9.5 Å.", "The 4f electrons of Dy are held in the core, so their moments are left out, and their number can't change beside a vacancy.", "In the compound the chemical potential of Pb is at most its element's, and wherever it is lower, the vacancy costs less by as much.", "The values leave out spin–orbit coupling.", "The remaining notes are on the crystal's structure and ground state.", "Dy is calculated as trivalent, with its 4f electrons held in the core, so their moment and levels are left out. Its PAW file is pslibrary's, regenerated with an added f projector that was set by agreement with VASP.", "The ground state's values with spin–orbit coupling are our DFT code's without it, plus the changes that VASP finds in r²SCAN, since our DFT code can't add it with our PAW files that hold 4f electrons in the core."], "caution": "Some of these results are doubtful; see the notes after them.", "values": {"formation_energy_with_its_atom_put_in_its_element_eV": 2.03, "the_same_with_no_atom_moved_eV": 3.1, "element_as": "fcc Pb (space group Fm-3m)", "change_of_net_moment_without_4f_moments_muB": 0.0}, "structure": {"cell": {"a": 4.764, "c": 7.505}, "sites": [["Dy", "2a", 0, 0, 0], ["Ag", "2b", "1/3", "2/3", 0.1803], ["Pb", "2b", "1/3", "2/3", 0.7806]], "relaxed_in": "r²SCAN", "starting_structure": "a calculated one from the Materials Project"}, "ground_state": {"method": "r²SCAN", "program": "our DFT code", "energy_above_hull_meV_per_atom": 0, "magnetic_order_without_4f_moments": "none"}, "notes_on_the_results": {"notes": ["Relaxing moves the nearest atoms: 4 Ag by 0.06 to 2.77 Å inwards; 3 Dy by 0.01 to 0.16 Å inwards. One Ag atom moves into the empty site and leaves its own, so the defect is an antisite beside a vacancy of Ag. The distances that shorten by 0.4 Å or more, to under 3.6 Å, are 1 Ag–Dy from 6.00 to 3.08 Å, 2 Ag–Dy from 3.65 to 3.14 Å, 2 Ag–Ag from 4.76 to 2.79 Å, 1 Ag–Ag from 4.65 to 2.89 Å and 1 Ag–Dy from 5.66 to 3.52 Å.", "The defect shifts the Fermi level of so small a cell, so the energy can lie 0.5 eV above a lone defect's.", "A learned potential (PET-OMat) gave DFT its first guess. It also pushed the atoms around this vacancy to look for other minima, and the lowest that it reached in that way led DFT to the form that counts. Such a search can miss a still lower one. Also relaxed: the same site from its first guess, 0.88 eV higher (its largest move is Ag's 0.37 Å). That comparison is only on the relaxation's coarser k-points.", "The remaining notes are on the crystal's structure and ground state.", "Learned potentials relaxed some other structures of this formula and put them higher, and DFT didn't calculate them, so one may still be lower."]}, "run_times": {"this_property": ["The learned potential PET-OMat, relaxations of a supercell with a vacancy (47 atoms, 1 defect position): 26 s on 16 vCPUs (Intel Xeon).", "Our DFT code, r²SCAN relaxation in a fixed cell, 4 runs (18 k-points): from 46 s (48 atoms, 4 steps) to 75 s (47 atoms, 8 steps) on 16 vCPUs (AMD EPYC), summing to 3.8 min.", "Our DFT code, r²SCAN single point, 8 runs (47 atoms): from 25 s (18 k-points) to 2.4 min (18 k-points, spin-polarised) on 16 vCPUs (AMD EPYC), summing to 16 min.", "Our DFT code, r²SCAN single point, 2 runs (6 atoms): 9 s (144 k-points) and 22 s (1,152 k-points) on 4 vCPUs (AMD EPYC).", "Together these used 5.3 vCPU-hours.", "Its runs, timed or not, include those on the perfect crystal, but not any shared ones behind its element's energy."]}}